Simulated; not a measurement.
{"formula": "MnFe3O5", "space_group": "Cmcm", "property": "band gap", "method": {"name": "HSE06, without phonons or spin–orbit coupling", "program": "dft", "known_error": "In our tests on 44 magnetic insulators of 3d metals, HSE06 missed the measured gap, mostly an edge of absorption, by 0.7 eV on average, and was usually too wide."}, "notes": ["Those differ slightly, which adds to the error of any difference between the runs, and can by itself fail a check.", "Whether the gap is direct is judged in the zone of the magnetic cell, which is twice as large as the crystal's primitive cell and folds its bands.", "The remaining notes are on the crystal's structure and ground state.", "r²SCAN+U can choose the wrong magnetic order, or give one to a crystal that really has none."], "caution": "The crystal's structure or ground state is in some doubt; see the notes after the results.", "structure": {"cell": {"a": 2.947, "b": 9.951, "c": 12.567}, "sites": [["Mn", "4c", 0, 0.4868, 0.25], ["Fe", "4a", 0, 0, 0], ["Fe", "8f", 0, 0.2622, 0.6127], ["O", "4c", 0, 0.8319, 0.25], ["O", "8f", 0, 0.0983, 0.1411], ["O", "8f", 0, 0.3501, 0.0475]], "relaxed_in": "r²SCAN+U (U = 1.7 eV on Mn and 2.5 eV on Fe)", "starting_structure": "a calculated one from the Open Quantum Materials Database"}, "values": {"band_gap_eV": 1.71, "gap_type": "direct", "least_direct_gap_eV": 1.71, "sizes_of_the_largest_moments_within_atomic_spheres_μB": {"Mn": 4.16, "Fe": 3.96, "O": 0.24}}, "ground_state": {"method": "r²SCAN+U", "program": "dft", "energy_above_hull_meV_per_atom": 52, "band_gap_eV": 1.26, "magnetic_order": "antiferromagnetic", "kind_of_order_is_decided_in_this_method": false}, "notes_on_the_results": {"notes": ["The remaining notes are on the crystal's structure and ground state.", "The lowest calculated mixture of competing phases rests on the fitted energy of Fe, with which that metal's compounds are usually off by 0.1 eV for each of its atoms, and seldom by over 0.3. Alloys and other metal-rich compounds of Fe are left out in r²SCAN+U, and one of them might lower the mixture.", "The magnetic order is undecided, since the lowest states are too close to rank with confidence.", "The gap depends on the order: in r²SCAN+U and on the same k-points, another state, with a net moment of 1.0 μB per formula unit, has a gap that is 0.69 eV narrower.", "In its magnetic order, a distortion strains the crystal by up to 0.3% and shifts atoms by up to 0.04 Å, which is averaged out in the structure that is given."]}, "run_times": {"this_property": ["HSE06 single point with band energies (36 atoms, 20 k-points, bands at 3 k-points, spin-polarised): 1.8 min on 16 vCPUs (AMD EPYC).", "PBEsol+U single point (36 atoms, 10 k-points, spin-polarised): 9 s on 16 vCPUs (Intel Xeon).", "PBEsol+U single point (36 atoms, 10 k-points, spin-polarised): 32 s on 4 vCPUs (Intel Xeon 6975P-C).", "PBEsol+U search for the lowest filling of the orbitals (36 atoms, 10 k-points, spin-polarised, light settings): 92 s on 4 vCPUs (AMD EPYC 9R45).", "HSE06 single point with band energies (36 atoms, 20 k-points, bands at 3 k-points, spin-polarised): 14 min on 16 vCPUs (Intel Xeon).", "Together these used 4.5 vCPU-hours."]}}